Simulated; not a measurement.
{"formula": "W2CoPt", "space_group": "I4/mmm", "property": "magnetic ground state among collinear orders", "method": {"name": "r²SCAN", "program": "dft", "known_error": "On metals of V to Ni other than oxides and halides in our tests, it told rightly whether a magnet has a net moment or is an antiferromagnet in 82 of 96, made strong magnets' net moments 14% too large on average, and gave moments to 13 of 22 that have no magnetic order. Its competing phases and elements may have used any of our builds. Put on one zero, their energies agreed within 0.13 meV per atom in nine of ten, but about one magnetic run in fifty ended in another state."}, "notes": ["The moments are spins alone, and a site's is that within a sphere whose radius is about 0.4 of its atom's shortest bond.", "The values with spin–orbit coupling rest on a further run, with no atom moved and the spins started along c. All the others leave it out.", "r²SCAN puts the magnetic metals Cr, Fe and Co too low in energy beside many of their compounds, so one that has been made can seem unstable, most of all where that element is among its competing phases.", "Plain r²SCAN's moments in the antiferromagnetic metals that we tested were about right where the measured ones are large, but 1 to 2 μB too high where those are about 2 μB or less. Plain r²SCAN also gives moments, small or large, to many metals that have no magnetic order."], "caution": "Some of these results are doubtful; see the notes after them.", "structure": {"cell": {"a": 3.786, "c": 7.968}, "sites": [["W", "4d", 0, 0.5, 0.25], ["Co", "2a", 0, 0, 0], ["Pt", "2b", 0, 0, 0.5]], "relaxed_in": "r²SCAN", "starting_structure": "a calculated one from the Alexandria database"}, "values": {"magnetic_order": "antiferromagnetic", "kind_of_order_is_decided_in_this_method": true, "net_moment_μB_per_formula_unit": 0.0, "site_moments_μB": {"Co": [1.26, -1.26], "Pt": [0.07, -0.07]}, "with_spin_orbit": {"sizes_of_spin_moments_μB": {"Co": 1.3}}, "without_it_on_the_same_k_points": {"sizes_of_spin_moments_μB": {"Co": 1.33}}, "list_of_orders": [{"order": "the ground state's order (spins opposed in none of the Co–Co pairs at 3.81 Å and all at 4.77 Å)", "energy_meV_per_magnetic_atom": -23}, {"order": "spins opposed in half of the Co–Co pairs at 3.81 Å and half at 4.77 Å", "energy_meV_per_magnetic_atom": -5.5}, {"order": "parallel spins", "energy_meV_per_magnetic_atom": 0}, {"order": "spins opposed in all of the Co–Co pairs at 3.81 Å and half at 4.77 Å", "energy_meV_per_magnetic_atom": 22}]}, "ground_state": {"method": "r²SCAN", "program": "dft", "energy_above_hull_meV_per_atom": 104}, "notes_on_the_results": {"notes": ["By their coarse meshes of k-points, the list's energies can be several meV off.", "Spins are parallel out to 3.79 Å, and opposed in all of the Co–Co pairs at 4.80 Å and in none at 5.35 Å. The spins form alternating (001) layers, 4.0 Å apart.", "This is the lowest state found from five collinear starts. The list's distances and energies, per Co, are from rougher runs with fewer k-points, on the structure relaxed from parallel spins. With the two compared states relaxed and with the full k-points, this state lies 32 meV per Co below parallel spins. The list leaves out the state without moments, which lies at +108."]}}